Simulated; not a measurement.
{"title": "Si dissolved in θ-TaN", "series": ["Guests in θ-TaN, between the sites", "Guests in θ-TaN, on the N site", "Guests in θ-TaN, on the Ta site", "Si in conducting nitrides, between the sites", "Si in conducting nitrides, on a metal's site", "Si in conducting nitrides, on a non-metal's site"], "method": "Plane-wave PAW DFT in our DFT code, in a neutral periodic cell of the ideal crystal, of fixed size, at 0 K, with no zero-point energy or spin–orbit coupling. The learned potential PET-OMat-S 1.0 proposed starting structures, and gives none of the values. r²SCAN relaxed them with quicker settings: a 2×2×2 k-mesh, a smearing of 0.2 eV, coarser grids, larger cores for a host's late metals, and plane waves that fade out around 390 eV. r²SCAN's energies are single points at those structures, on a 6×6×6 mesh (interpolated from a coarser one) with that cutoff at 510 eV and a search for lower electronic and magnetic states, and are extrapolated from a smearing of 0.1 eV to none. PBEsol, RPBE and optB86b-vdW gave single points on the coarse mesh, with spin only where r²SCAN has moments and with those structures stretched to each one's own lattice, and take r²SCAN's correction for the mesh. Tantalum has 13 valence electrons.", "definitions": "A solution energy is that of putting one guest atom in the crystal, and is positive where that costs energy. The guest comes from diamond-cubic Si. A removed host atom goes to a reservoir at either of two limits. Each is where the host meets that pure element (body-centred cubic Ta; N₂ gas) or, if that comes first, where the other element's vacancies cost nothing. Each method has its own limits, which are named as in r²SCAN. These are outer bounds, which ignore antisites, the host's other compounds and any that the guest would form. A relaxation volume is by how much the defect would swell the crystal at a fixed shape (which the bulk modulus also assumes), from the cell's pressure. The strain energy is roughly what that swelling would take off the solution energy, and hasn't been taken off. A route's highest saddle includes the making of any vacancy, and so is its activation energy in equilibrium, along its easiest direction. Routes and sites that aren't listed aren't compared, and may be lower.", "known_errors": "These solution energies haven't been checked against measurements. Interstitials' barriers in compounds haven't been checked against measurements. In compounds, activation energies were on average 51% off the measured ones, and 9 of 10 were too high. That misses our mark for the values. In tests, a final mesh 1.6 times as dense moved 9 solution energies by 0.03 eV on average (0.9% of their size, and 0.06 eV at most). Cells of twice the size moved 15 solution energies by 0.05 eV on average (1.4% of their size, and 0.19 eV at most). VASP in our DFT code's place moved 9 solution energies by 0.01 eV on average (0.3% of their size, and 0.03 eV at most).", "doubts": ["Some of these results are doubtful; see the notes after them."], "host": {"name": "θ-TaN", "structure": "WC type", "space_group": "P-6m2 (187)", "r²SCAN lattice constants, Å": [2.936, 2.936, 2.885], "r²SCAN bulk modulus, GPa": 357, "supercell": "128 sites, at least 11.54 Å from their images", "formation energy, eV per atom": {"r²SCAN": -1.33, "PBEsol": -1.33, "RPBE": -0.94, "optB86b-vdW": -1.33}, "r²SCAN mean Bader charges, e": {"Ta": 1.66, "N": -1.66}, "r²SCAN chemical potentials, in eV from the pure elements'": {"Ta-rich": {"Ta": 0.0, "N": -2.65}, "N-rich": {"Ta": -2.65, "N": 0.0}}}, "sites": {"on the Ta site": {"solution energy, eV": {"against pure Ta": {"r²SCAN": 4.32, "PBEsol": 3.75, "RPBE": 3.72, "optB86b-vdW": 3.94}, "Ta-rich": {"r²SCAN": 4.32, "PBEsol": 3.75, "RPBE": 3.72, "optB86b-vdW": 3.94}, "N-rich": {"r²SCAN": 1.67, "PBEsol": 1.08, "RPBE": 1.83, "optB86b-vdW": 1.27}}, "agreement": "r²SCAN, PBEsol, RPBE and optB86b-vdW put its value against pure Ta from 3.72 to 4.32 eV, a spread of 14% of r²SCAN's value.", "in r²SCAN": {"guest's nearest atoms' distances, Å": {"N": [2.03, 2.05, 2.05, 2.58, 2.59, 2.59], "Ta": [2.6]}, "guest's Bader charge, e": 1.27, "guest's Bader volume, Å³": 10.0, "guest's moment, μB": 0.0, "relaxation volume, Å³": -1.2, "those distances in the perfect crystal, Å": {"N": [2.23, 2.23, 2.23, 2.23, 2.23, 2.23], "Ta": [2.88, 2.88]}, "guest's distance from the site, Å": 0.35, "largest move of a host atom, Å": 0.12, "strain energy of the fixed cell, eV": 0.0, "atoms around the guest (x y z from it, Å)": "N 0.00 1.66 1.16; N 1.45 -0.85 1.16; N -1.45 -0.85 1.16; N 0.00 1.75 -1.89; N -1.53 -0.90 -1.89; N 1.53 -0.90 -1.89; Ta 0.00 -0.01 2.60; Ta -1.45 2.49 -0.36; Ta 1.45 2.49 -0.36; Ta -2.89 -0.01 -0.36; Ta 2.89 -0.01 -0.36; Ta -1.44 -2.51 -0.36; Ta 1.44 -2.51 -0.36; Ta 0.00 -0.01 -3.19"}}, "on the N site": {"solution energy, eV": {"against pure N": {"r²SCAN": 6.22, "PBEsol": 6.05, "RPBE": 5.13, "optB86b-vdW": 6.07}, "Ta-rich": {"r²SCAN": 3.56, "PBEsol": 3.38, "RPBE": 3.24, "optB86b-vdW": 3.4}, "N-rich": {"r²SCAN": 6.22, "PBEsol": 6.05, "RPBE": 5.13, "optB86b-vdW": 6.07}}, "agreement": "r²SCAN, PBEsol, RPBE and optB86b-vdW put its value against pure N from 5.13 to 6.22 eV, a spread of 18% of r²SCAN's value.", "in r²SCAN": {"guest's nearest atoms' distances, Å": {"Ta": [2.34, 2.34, 2.34, 2.34, 2.34, 2.34], "N": [2.94, 2.94, 2.98, 2.98, 2.98, 2.98, 2.98, 2.98]}, "guest's Bader charge, e": -0.67, "guest's Bader volume, Å³": 12.6, "guest's moment, μB": 0.0, "relaxation volume, Å³": 12.3, "those distances in the perfect crystal, Å": {"Ta": [2.23, 2.23, 2.23, 2.23, 2.23, 2.23], "N": [2.88, 2.88]}, "guest's distance from the site, Å": 0.0, "largest move of a host atom, Å": 0.12, "strain energy of the fixed cell, eV": 0.12, "atoms around the guest (x y z from it, Å)": "Ta -1.55 0.90 -1.50; Ta 1.55 0.90 1.50; Ta 1.55 0.90 -1.50; Ta -1.55 0.90 1.50; Ta 0.00 -1.79 -1.50; Ta 0.00 -1.79 1.50; N 0.00 0.00 -2.94; N 0.00 0.00 2.94; N 1.50 2.57 0.00; N -1.50 2.57 0.00; N 2.98 0.01 0.00; N 1.48 -2.59 0.00; N -2.98 0.01 0.00; N -1.48 -2.59 0.00"}}, "added, as an interstitial": {"solution energy, eV": {"r²SCAN": 8.94, "PBEsol": 8.68, "RPBE": 8.17, "optB86b-vdW": 8.63}, "agreement": "r²SCAN, PBEsol, RPBE and optB86b-vdW put it from 8.17 to 8.94 eV, a spread of 9% of r²SCAN's value.", "in r²SCAN": {"form": "The guest is on a site of N, 0.13 Å from its centre. An atom of N lies off the sites, 1.78 Å from the guest.", "guest's nearest atoms' distances, Å": {"N": [1.78]}, "guest's Bader charge, e": -0.02, "guest's Bader volume, Å³": 11.2, "guest's moment, μB": 0.0, "relaxation volume, Å³": 21.1, "atoms around the guest (x y z from it, Å)": "N 1.17 -0.68 -1.15; Ta 1.48 0.96 1.57; Ta -0.10 -1.76 1.57; Ta -1.63 0.94 -1.47; Ta 1.52 1.15 -1.47; Ta -0.24 -1.89 -1.47; Ta -1.62 0.94 1.52; N -0.09 0.05 2.98; N 2.98 0.14 0.16; N 1.37 -2.65 0.16; N -0.21 0.11 -2.99; N 1.42 2.67 0.07; N -1.60 -2.57 0.07; N -1.58 2.61 0.03; N -3.05 0.06 0.03", "strain energy of the fixed cell, eV": 0.36}}}, "compared": {"Ta-rich": {"lowest of these sites": {"r²SCAN": "N site", "PBEsol": "N site", "RPBE": "N site", "optB86b-vdW": "N site"}, "each route's highest saddle over the guest on its lowest site, eV": {"as an interstitial": {"r²SCAN": 8.28, "PBEsol": 7.85, "RPBE": 7.66, "optB86b-vdW": 7.83}, "by Ta vacancies": {"r²SCAN": 6.98, "PBEsol": 6.8, "RPBE": 5.94, "optB86b-vdW": 6.86}, "by N vacancies": {"r²SCAN": 6.6, "PBEsol": 6.03, "RPBE": 5.93, "optB86b-vdW": 6.1}}, "lowest of these routes": {"r²SCAN": "by N vacancies", "PBEsol": "by N vacancies", "RPBE": "by N vacancies", "optB86b-vdW": "by N vacancies"}}, "N-rich": {"lowest of these sites": {"r²SCAN": "Ta site", "PBEsol": "Ta site", "RPBE": "Ta site", "optB86b-vdW": "Ta site"}, "each route's highest saddle over the guest on its lowest site, or in a pair with a vacancy where that lies lower, eV": {"as an interstitial": {"r²SCAN": 10.39, "PBEsol": 10.15, "RPBE": 9.06, "optB86b-vdW": 10.0}, "by Ta vacancies": {"r²SCAN": 3.79, "PBEsol": 3.77, "RPBE": 3.57, "optB86b-vdW": 3.69}, "by N vacancies": {"r²SCAN": 14.02, "PBEsol": 13.67, "RPBE": 11.11, "optB86b-vdW": 13.6}}, "such a pair's depth under the lowest site, with its vacancy paid for and with no clusters, eV": {"on Ta sites": {"r²SCAN": 0.22, "PBEsol": -0.08, "RPBE": -0.17, "optB86b-vdW": 0.04}}, "lowest of these routes": {"r²SCAN": "by Ta vacancies", "PBEsol": "by Ta vacancies", "RPBE": "by Ta vacancies", "optB86b-vdW": "by Ta vacancies"}}}, "notes_on_the_results": {"doubts": ["In r²SCAN the guest and a vacancy on the N sites still attract by 0.32 eV when 5.09 Å apart. If that comes from the cell's size, that site's solution, binding and activation energies are off by up to as much.", "The route by Ta vacancies has doubts, which its own record lists.", "The route by N vacancies has doubts, which its own record lists."]}, "run_times": ["r²SCAN relaxation of the perfect supercell, in our DFT code (128 atoms): 56 s on 16 vCPUs (AMD EPYC).", "r²SCAN single points at the full cutoff, on the fine mesh with a search for lower electronic states, and on the coarse mesh, in our DFT code, 8 runs (128 to 129 atoms): 532 to 1,990 s each on 16 vCPUs (AMD EPYC).", "single points in PBEsol, RPBE, optB86b-vdW, in our DFT code, 4 runs (128 to 129 atoms): 117 to 2,622 s each on 8 vCPUs (AMD EPYC).", "relaxations of a reference crystal or molecule in each functional, in our DFT code, 8 runs (1 to 8 atoms): 5 to 23 s each on 8 vCPUs (AMD EPYC).", "a search for single sites' forms with the learned potential PET-OMat-S 1.0, which only proposes structures, 2 runs (128 atoms): 61 to 96 s each on 4 vCPUs (AMD EPYC).", "r²SCAN relaxations of one site, in our DFT code, 2 runs (128 atoms): 103 to 174 s each on 8 vCPUs (AMD EPYC).", "a search for forms and paths with the learned potential PET-OMat-S 1.0, which only proposes structures (129 atoms): 4,599 s on 8 vCPUs (AMD EPYC).", "a stretch of the search for the lowest path, which is many r²SCAN relaxations and elastic bands, in our DFT code, 4 runs (129 atoms): 850 to 3,376 s each on 16 vCPUs (AMD EPYC).", "r²SCAN single points at the full cutoff, on the fine mesh with a search for lower electronic states, and on the coarse mesh, in our DFT code (129 atoms): 835 s on 32 vCPUs (AMD EPYC).", "single points in HSE06, in our DFT code (129 atoms): 53 s on one H200."]}